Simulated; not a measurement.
{"formula": "Rb3EuSi2O7", "space_group": "P6_3/mmc", "property": "magnetic ground state among collinear orders", "method": {"name": "r²SCAN", "program": "dft", "known_error": "On compounds whose moments are Eu's in our tests, it told rightly whether a magnet has a net moment or is an antiferromagnet in 40 of 65, gave a net moment to 25 of the 51 antiferromagnets, and gave moments to all 6 that have no magnetic order. Its competing phases and elements may have used any of our builds. Put on one zero, their energies agreed within 0.13 meV per atom in nine of ten, but about one magnetic run in fifty ended in another state."}, "notes": ["The moments are spins alone, and a site's is that within a sphere whose radius is about 0.4 of its atom's shortest bond.", "r²SCAN puts Eu's filled 4f levels too high, which narrows the gap of a compound of divalent Eu or closes it, and its volume can be 5% too small. It also binds trivalent Eu too weakly, by about 0.6 eV for each Eu atom beyond its usual error, in our test against measurement.", "Beside the open 4f shell of trivalent Ce, Eu or Yb, the gap in r²SCAN usually opens at the 4f levels, and was 4 to 8 times too narrow in our tests on five oxides."], "caution": "Some of these results are doubtful; see the notes after them.", "structure": {"cell": {"a": 5.932, "c": 14.217}, "sites": [["Rb", "2b", 0, 0, 0.25], ["Rb", "4f", "1/3", "2/3", 0.5958], ["Eu", "2a", 0, 0, 0], ["Si", "4f", "1/3", "2/3", 0.1328], ["O", "2c", "1/3", "2/3", 0.25], ["O", "12k", 0.1831, 0.3662, 0.0967]], "relaxed_in": "r²SCAN", "starting_structure": "a guess, made by putting other elements into another crystal's structure, and relaxing or resizing it with learned potentials"}, "values": {"magnetic_order": "ferromagnetic", "kind_of_order_is_decided_in_this_method": false, "net_moment_μB_per_formula_unit": 6.0, "magnetisation_T": 0.32, "site_moments_μB": {"Eu": 5.95}, "list_of_orders": [{"order": "spins opposed in 2/3 of the Eu–Eu pairs at 5.93 Å and all at 7.11 Å", "energy_meV_per_magnetic_atom": -0.1}, {"order": "spins opposed in 2/3 of the Eu–Eu pairs at 5.93 Å and half at 7.11 Å", "energy_meV_per_magnetic_atom": -0.1}, {"order": "spins opposed in 2/3 of the Eu–Eu pairs at 5.93 Å and none at 7.11 Å", "energy_meV_per_magnetic_atom": 0.0}, {"order": "parallel spins", "energy_meV_per_magnetic_atom": 0}]}, "ground_state": {"method": "r²SCAN", "program": "dft", "energy_above_hull_meV_per_atom": 0}, "notes_on_the_results": {"notes": ["By their coarse meshes of k-points, the list's energies can be several meV off.", "The lowest orders that were compared lie within 1 meV per magnetic atom of each other, so in this method the crystal would order only below about 10 K, if at all, unless other pairs of spins couple more strongly.", "Its Eu has a moment of about 6 μB, which marks it as trivalent, or nearly so. The real trivalent ion has no moment in its ground state, since its orbital moment, which is left out here, cancels its spin. r²SCAN also puts its one empty majority-spin 4f level at or just above the Fermi level, which closes any real gap or makes it far too narrow.", "The magnetic order is undecided, since the lowest states are too close to rank with confidence. One of them has opposed spins and no net moment, and the values are for another.", "This is the lowest state found from six collinear starts. The list's distances and energies, per Eu, are from rougher runs with fewer k-points, on the structure relaxed from parallel spins. The differences below zero are too small for those runs to tell, and the lowest had no final run. The gap depends on the order: in r²SCAN and on the same k-points, another state, with opposed spins and no net moment, has a gap that is 0.07 eV wider. In the rougher runs, an opposed order at 0.0 meV per Eu has a gap in r²SCAN that is 0.12 eV wider than parallel spins'. The list leaves out further states, from 0.0 up."]}}